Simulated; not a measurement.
{"formula": "BiOF", "space_group": "Pbcm", "property": "orbital make-up of the electronic states", "method": {"name": "r²SCAN, with Löwdin's projections of the states", "program": "our DFT code", "known_error": "In our tests on 61 crystals, our DFT code and VASP agreed within 0.05 eV on a centre and 1 point on a share nine times in ten, but another choice of orbitals often changes a share by 10 to 60% of itself, and typically moves a centre by 0.1 eV, or by 0.3 for an early metal's d and 0.7 for a metal's p."}, "notes": ["Our DFT code projects the states on free atoms' orbitals, made orthogonal by Löwdin's method, and our own script averages over energy, so counts and shares are approximate.", "A shell's centre is the mean energy of the middle 80% of its filled states, over all its element's atoms, and its marks are the means around their 10% and 90% points. Its count includes its share of the bonds, so a formally empty shell has one too.", "What a shell has below the lowest energy that is counted, as in the 2s bands of N, O and F, is left out, so its count can be short.", "Energies are from the valence-band top, and states are counted down to −12 eV, or −17 for Bi 6s. A shell may have gaps between its marks, so its centre is a mean and needn't be a level. Weight in a distant band can pull a mark far out, and the centre too.", "The shares of the highest filled and the lowest empty state are means over any states that are degenerate with them. Those within 0.3 eV can differ, since a flatter band nearby can outweigh that state.", "The rest of the states lies in shells that aren't named, such as most elements' outer s, or in no orbital, as between the atoms.", "These states are calculated without spin–orbit coupling, which would split Bi 6p.", "The remaining notes are on the crystal's structure and ground state.", "With spin–orbit coupling a gap in r²SCAN is usually too narrow, so it needn't be nearer the real one than the gap without."], "structure": {"cell": {"a": 6.221, "b": 5.353, "c": 5.312}, "sites": [["Bi", "4d", 0.2064, 0.0156, 0.25], ["O", "4c", 0.9963, 0.25, 0], ["F", "4d", 0.3505, 0.4519, 0.25]], "relaxed_in": "r²SCAN", "starting_structure": "a calculated one from the Alexandria database"}, "values": {"filled_shells": {"Bi 6s": {"electrons_per_atom": 1.8, "centre_eV": -7.79, "lower_mark_eV": -9.7, "upper_mark_eV": -0.7}, "Bi 6p": {"electrons_per_atom": 1.2, "centre_eV": -3.39, "lower_mark_eV": -4.8, "upper_mark_eV": -0.9}, "O 2p": {"electrons_per_atom": 5.0, "centre_eV": -2.41, "lower_mark_eV": -6.2, "upper_mark_eV": -0.5}, "F 2p": {"electrons_per_atom": 5.7, "centre_eV": -2.64, "lower_mark_eV": -4.1, "upper_mark_eV": -1.4}}, "shares_within_0.3_eV_of_the_valence_band_top_percent": {"O 2p": 54, "Bi 6s": 18, "F 2p": 17, "Bi 6p": 9, "the rest": 2}, "shares_within_0.3_eV_of_the_conduction_band_bottom_percent": {"Bi 6p": 70, "Bi 6s": 9, "O 2p": 7, "F 2p": 3, "the rest": 10}, "shares_of_the_highest_filled_state_percent": {"O 2p": 58, "F 2p": 19, "Bi 6s": 12, "Bi 6p": 9, "the rest": 2}, "shares_of_the_lowest_empty_state_percent": {"Bi 6p": 71, "Bi 6s": 11, "O 2p": 7, "F 2p": 2, "the rest": 9}}, "ground_state": {"method": "r²SCAN", "program": "our DFT code", "energy_above_hull_meV_per_atom": 0, "magnetic_order": "none"}, "notes_on_the_results": {"notes": ["The remaining notes are on the crystal's structure and ground state.", "The crystal's relaxation began in space group P2_1/c with 12 atoms in the primitive cell, and ended within 0.03 Å of the higher symmetry of space group Pbcm.", "Without spin–orbit coupling, a wide gap in r²SCAN of an oxide of Bi is typically within about 10% of the measured edge of absorption."]}, "run_times": {"this_property": ["Our DFT code, r²SCAN single point with density of states (12 atoms, 100 k-points, 1,089-point k-mesh for the density of states): 15 s on 16 vCPUs (AMD EPYC)."]}}